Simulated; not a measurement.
{"formula": "Ta2WMn", "space_group": "Pmma", "property": "orbital make-up of the electronic states", "method": {"name": "r²SCAN, with Löwdin's projections of the states", "program": "our DFT code", "known_error": "In our tests on 61 crystals, our DFT code and VASP agreed within 0.05 eV on a centre and 1 point on a share nine times in ten, but another choice of orbitals often changes a share by 10 to 60% of itself, and typically moves a centre by 0.1 eV, or by 0.3 for an early metal's d and 0.7 for a metal's p."}, "notes": ["Our DFT code projects the states on free atoms' orbitals, made orthogonal by Löwdin's method, and our own script averages over energy, so counts and shares are approximate.", "A shell's centre is the mean energy of the middle 80% of its filled states, over all its element's atoms, and its marks are the means around their 10% and 90% points. Its count includes its share of the bonds, so a formally empty shell has one too.", "Energies are from the Fermi level, and states are counted down to −12 eV, or −17 for Ta 5d and W 5d. A shell may have gaps between its marks, so its centre is a mean and needn't be a level. Weight in a distant band can pull a mark far out, and the centre too.", "Densities of states are of both spins, and are converged to about 5%, except beside narrow peaks and in dips. Those at the Fermi level are averaged over about 0.1 eV, so beside a steep edge they take in its tail.", "The rest of the states lies in shells that aren't named, such as most elements' outer s, or in no orbital, as between the atoms. Most metals' empty p shells aren't projected on, so their neighbours' counts and shares take in part of that weight.", "These states are calculated without spin–orbit coupling, which would split Ta 5d and W 5d."], "values": {"filled_shells": {"Ta 5d": {"electrons_per_atom": 4.0, "centre_eV": -2.48, "lower_mark_eV": -4.5, "upper_mark_eV": -0.8}, "W 5d": {"electrons_per_atom": 5.0, "centre_eV": -2.28, "lower_mark_eV": -4.4, "upper_mark_eV": -0.6}, "Mn 3d": {"electrons_per_atom": 5.9, "centre_eV": -1.7, "lower_mark_eV": -3.4, "upper_mark_eV": -0.7}}, "states_at_the_fermi_level_per_eV_per_atom": 0.51, "mean_states_per_eV_per_atom_in_ranges_from_the_fermi_level": {"−1.5 to 0 eV": 1.23, "−0.3 to 0 eV": 0.51, "0 to 0.3 eV": 0.53, "0 to 1.5 eV": 0.7}, "shares_at_the_fermi_level_percent": {"W 5d": 30, "Mn 3d": 28, "Ta 5d": 24, "the rest": 18}, "states_at_the_fermi_level_per_eV_per_atom_of_its_element": {"Ta 5d": 0.24, "W 5d": 0.61, "Mn 3d": 0.56}}, "structure": {"cell": {"a": 4.465, "b": 3.14, "c": 8.876}, "sites": [["Ta", "2e", 0.25, 0, 0.1148], ["Ta", "2e", 0.25, 0, 0.634], ["W", "2f", 0.25, 0.5, 0.3708], ["Mn", "2f", 0.25, 0.5, 0.8801]], "relaxed_in": "r²SCAN", "starting_structure": "a calculated one from the Alexandria database"}, "ground_state": {"method": "r²SCAN", "program": "our DFT code", "energy_above_hull_meV_per_atom": 60, "magnetic_order": "none"}, "notes_on_the_results": {"notes": ["Within 1.5 eV of the Fermi level the density of states, per eV and atom and averaged over about 0.1 eV, is highest (1.97) at −1.15 eV. It stays above half of that from −2.53 to −0.58 eV, which reaches beyond those 1.5 eV. Within 1.5 eV of the Fermi level it is lowest (0.27) at +0.75 eV."]}, "run_times": {"this_property": ["Our DFT code, r²SCAN single point with density of states (8 atoms, 352 k-points, 2,520-point k-mesh for the density of states): 12 s on 16 vCPUs (AMD EPYC)."]}}